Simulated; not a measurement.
{"formula": "Ca7Mg", "space_group": "I4/mmm", "property": "optical response and colour of a metal", "method": {"name": "r²SCAN", "program": "dft", "known_error": "In our tests on 21 metals, its reflectance near 633 nm missed the measured one by 4 percentage points in the median, but by 19 to 28 in copper, TiN and AuAl₂, and in an earlier test by 38 in VN."}, "notes": ["The spectrum is that of independent particles, without local fields or spin–orbit coupling. The free electrons' damping isn't calculated, but taken as 0.1 eV. The transitions between bands are smeared by 0.1 eV, and their lifetimes, which would smooth peaks and dips, are left out.", "A reflectance is a flat surface's at normal incidence, and the colour is that of its mirror reflection in daylight. They and ε are means over polarisations. The film is free-standing and has that mean ε, and the sunlight is AM1.5G. The sphere is far smaller than the wavelength, and a value for a range is a mean over photon energy.", "The lowest plasmon is taken as the first energy at which ε₁ rises through zero with an ε₂ under 2, or under 5 if that zero is sharp. The strongest peak of energy loss can lie far higher."], "values": {"unscreened_plasma_energy_of_free_electrons_eV": 3.73, "least_unscreened_plasma_energy_over_polarisations_eV": 3.54, "polarisation_of_plasmon_and_onset": "none, as they are those of the mean ε", "lowest_plasmon_eV": 4.21, "interband_onset_eV": null, "width_of_clear_window_above_plasmon_eV": 0.0, "reflectance_percent": {"450 nm": 68, "550 nm": 77, "633 nm": 79, "650 nm": 79}, "permittivity_at_633_nm": {"ε1": -9.6, "ε2": 4.2}, "interband_ε2": {"0.5 eV": 52, "0.75 eV": 23, "1 eV": 16, "1.25 eV": 15, "1.5 eV": 9.5, "2 eV": 3.8, "3 eV": 1.7, "5 eV": 2.8}, "plasmonic_quality_−ε1/ε2_at_633_nm": 2.3, "colour_CIELAB": {"L*": 90, "a*": -1, "b*": 8, "C*": 8}, "sunlight_absorbed_by_an_opaque_piece_percent": 24, "daylight_through_a_10_nm_film_percent": 64, "width_of_hyperbolic_range_eV": 0.0, "absorption_of_a_small_sphere_in_water_um2_per_um3": {"400 to 700 nm": 77, "700 to 1350 nm": 5.3}, "mean_interband_ε2_from_800_to_2500_nm": 19}, "structure": {"cell": {"a": 5.435, "c": 21.6}, "sites": [["Ca", "2a", 0, 0, 0], ["Ca", "4e", 0, 0, 0.2478], ["Ca", "8g", 0, 0.5, 0.1172], ["Mg", "2b", 0, 0, 0.5]], "relaxed_in": "r²SCAN", "starting_structure": "a calculated one from the Alexandria database"}, "ground_state": {"method": "r²SCAN", "program": "dft", "energy_above_hull_meV_per_atom": 27, "magnetic_order": "none"}, "notes_on_the_results": {"notes": ["The free electrons' plasma energy is 3.73 eV (3.8 across c and 3.5 along c). With the transitions between bands, the lowest plasmon lies at 4.21 eV, where the mean ε₁ rises through zero and ε₂, with the free electrons' part, is 1.5. By axis, the lowest plasmons are: 4.19 eV across c and 4.25 eV along c.", "Up to 8 eV, the mean ε₂ of the transitions between bands has local peaks of 2.4 at 3.4 eV and 2.9 at 5.2 eV. It is already over 1 at 0.3 eV, the lowest energy that is looked at, so no onset is given. It is over 1 at the plasmon, so no clear window, in which it would stay under 1, opens there.", "Between 0.5 and 5 eV, a small sphere of it in water absorbs with its most prominent peak at 2.79 eV, where its cross-section for each volume is 164 μm² per μm³ and ε is −3.3 + 1.7i. The sphere's plasmon needs ε₁ near −3.5 and a small ε₂.", "From 4.19 eV to 4.25 eV, ε₁ is negative for one polarisation and positive for another. But to count as hyperbolic it has to be larger in size than ε₂ in both, and no such range is 0.05 eV wide. Within that stretch it comes nearest at 4.22 eV, where ε is 0.12 + 1.5i across c and −0.14 + 1.4i along c."]}, "run_times": {"this_property": ["r²SCAN single point with independent-particle optics (8 atoms, 243 k-points, 162 bands, k·p interpolation between the k-points): 85 s on 4 vCPUs (AMD EPYC)."]}}